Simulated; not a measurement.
{"formula": "PtS2", "space_group": "R-3m", "property": "lattice thermal conductivity", "of": {"temperature_K": 600}, "method": {"name": "the phonons' Boltzmann equation with three-phonon, four-phonon and isotope scattering, and wave-like tunnelling between branches, on forces from r²SCAN+rVV10", "program": "The DFT code, phono3py 4.13 and FourPhonon 1.3, with our own scripts for the force constants", "known_error": "In our test of r²SCAN+rVV10 near 300 K on 14 crystals of layers or chains, and none of molecules, it was typically a factor of 1.4 from the measured value, and mostly too high."}, "notes": ["The conductivity is a mean over directions, for the perfect lattice as it is at 0 K, whether or not that survives to this temperature.", "The force constants were fitted to the forces in 124 randomly displaced supercells, with Born charges found by perturbation theory with r²SCAN.", "Across weak bonds the value is the least sure: in three layered crystals, other random supercells moved it by 11 to 24%, and the ratio of the best direction to the worst by up to 37%.", "The strongest bonds set the cubic forces' share, which says little of a loosely held atom.", "The carriers' medians are weighted by the heat that each mode carries, and that of the free path needn't be the product of the other two. These medians follow whichever modes still carry the heat, so more scattering can raise them.", "The carriers' speed along a direction is only its part that way, and the figures that name no direction are of the mean.", "Branches are counted from the lowest at each wavevector.", "The phonons' mesh has 2,025 wavevectors, and a listed mode's share of the heat is that of all its equivalent wavevectors together. The modes nearest Γ also stand for the longer waves that the mesh misses, so their shares, and those of the lowest frequencies, depend on the mesh.", "The grains' walls are taken to scatter every phonon. The values by axis within one grain include tunnelling.", "An element's sites are numbered in the order in which the structure lists them.", "Wavevectors q are in the reciprocal axes of the conventional cell.", "The values leave out spin–orbit coupling."], "caution": "The crystal's structure or ground state is in some doubt; see the notes after the results.", "structure": {"cell": {"a": 3.54, "c": 31.952}, "sites": [["Pt", "6c", 0, 0, 0.0805], ["S", "6c", 0, 0, 0.214], ["S", "6c", 0, 0, 0.3754]], "relaxed_in": "r²SCAN+rVV10", "starting_structure": "a calculated one from the Open Quantum Materials Database"}, "values": {"conductivity_W_per_m_K": 38, "conductivity_by_axis_W_per_m_K": {"a": 56, "b": 56, "c": 0.8}, "isotopically_pure_conductivity_W_per_m_K": 38, "conductivity_in_100_nm_grains_W_per_m_K": 19, "conductivity_by_axis_within_one_100_nm_grain_W_per_m_K": {"a": 28, "b": 28, "c": 0.48}, "frequency_below_which_heat_is_carried_in_100_nm_grains_cm-1": {"50%": 95, "90%": 151}, "percent_of_heat_by_the_lowest_three_branches_in_100_nm_grains": 47, "lattice_thermal_diffusivity_mm2_per_s": 18, "isochoric_heat_capacity_MJ_per_m3_K": 2.08, "heat_carriers": {"median_free_path_nm": 98, "median_speed_km_per_s": 3.0, "median_lifetime_ps": 24, "percent_of_heat_capacity_that_carries_half_the_heat": 4.8}, "heat_carriers_along_the_best_direction": {"median_speed_km_per_s": 2.7, "median_lifetime_ps": 24, "percent_of_heat_capacity_that_carries_half_the_heat": 3.2}, "heat_carriers_along_the_worst_direction": {"median_speed_km_per_s": 0.88, "median_lifetime_ps": 32, "percent_of_heat_capacity_that_carries_half_the_heat": 0.19}, "frequency_below_which_heat_is_carried_cm-1": {"50%": 93, "90%": 140}, "percent_of_heat_by_frequency_cm-1": {"0 to 40": 10, "40 to 60": 9, "60 to 80": 18, "80 to 100": 25, "100 to 120": 17, "120 to 140": 11, "140 to 160": 6, "over 160": 4}, "percent_of_heat_by_branch": {"1": 11, "2": 13, "3": 23, "4": 15, "5": 20, "6": 17, "7 to 18": 1}, "modes_that_carry_the_most_heat": [{"branch": 2, "at": "q = (1/15, 0, 0)", "equivalent_wavevectors": 6, "frequency_cm-1": 22, "speed_km_per_s": 3.0, "lifetime_ps": 130, "percent_of_heat": 1.0}, {"branch": 2, "at": "q = (1/15, 0, 1/3)", "equivalent_wavevectors": 6, "frequency_cm-1": 22, "speed_km_per_s": 3.0, "lifetime_ps": 150, "percent_of_heat": 0.9}, {"branch": 5, "at": "q = (1/15, 1/15, 1/3)", "equivalent_wavevectors": 12, "frequency_cm-1": 64, "speed_km_per_s": 4.8, "lifetime_ps": 39, "percent_of_heat": 0.9}, {"branch": 5, "at": "q = (1/15, 1/15, 2/3)", "equivalent_wavevectors": 12, "frequency_cm-1": 64, "speed_km_per_s": 4.8, "lifetime_ps": 36, "percent_of_heat": 0.8}, {"branch": 3, "at": "q = (1/15, 0, 0)", "equivalent_wavevectors": 6, "frequency_cm-1": 36, "speed_km_per_s": 3.8, "lifetime_ps": 56, "percent_of_heat": 0.7}, {"branch": 5, "at": "q = (1/15, 1/15, 1)", "equivalent_wavevectors": 12, "frequency_cm-1": 65, "speed_km_per_s": 4.7, "lifetime_ps": 31, "percent_of_heat": 0.6}, {"branch": 5, "at": "q = (1/15, 1/15, 4/3)", "equivalent_wavevectors": 12, "frequency_cm-1": 65, "speed_km_per_s": 4.6, "lifetime_ps": 31, "percent_of_heat": 0.6}, {"branch": 6, "at": "q = (1/15, 2/15, 1/3)", "equivalent_wavevectors": 12, "frequency_cm-1": 96, "speed_km_per_s": 4.5, "lifetime_ps": 32, "percent_of_heat": 0.6}], "heat_capacity_weighted_anharmonic_linewidth_percent_of_frequency": 0.64, "cubic_forces_at_classical_thermal_displacements_percent_of_harmonic": 18, "four_phonon_percent_of_heat_carrying_phonons_scattering": 10, "tunnelling_percent_of_conductivity": 0}, "ground_state": {"method": "r²SCAN+rVV10", "program": "dft", "energy_above_hull_meV_per_atom": 0, "magnetic_order": "none"}, "notes_on_the_results": {"notes": ["The conductivity would be 23% higher without four-phonon scattering, and 28% lower in the relaxation-time approximation. The rise without four-phonon scattering is more than those collisions' share suggests, partly since it rests on modes with little other scattering, which are sampled coarsely.", "Our own correction for the longest sound waves, which phono3py's mesh samples poorly, gives 3% of the conductivity.", "By the fitted force constants, the lowest optical mode at Γ is 29 cm⁻¹, moving the atoms mostly perpendicular to c, with 77% of its kinetic energy on Pt and 23% on S (12% on S1 and 11% on S2); and the lowest mode of the waves that double the cell, at q = (0, 0, 3/2), is 15 cm⁻¹, moving the atoms mostly perpendicular to c, with 75% of its kinetic energy on Pt and 25% on S (12% on S2 and 12% on S1). Under 40 cm⁻¹ the fit can be off by tens of cm⁻¹, and can hide a weak instability. A mode can be low because its atoms are heavy, so these shares needn't show which atom is held most loosely.", "A separate calculation of its harmonic spectrum, by frozen waves, found no imaginary mode at its own wavevectors.", "The remaining notes are on the crystal's structure and ground state.", "At its size, the gap in r²SCAN+rVV10 is typically 20 to 40% too narrow, by our tests, and can be under half the real one."]}, "run_times": {"this_property": ["Drawing of randomly displaced supercells: 1 s on 4 vCPUs (AMD EPYC).", "r²SCAN+rVV10 single point, 92 runs: from 5 s (24 atoms, 20 k-points) to 12 s (30 atoms, 24 k-points) on 16 vCPUs (AMD EPYC), summing to 13 min.", "r²SCAN+rVV10 single point, 36 runs: from 8 s (18 atoms, 18 k-points) to 20 s (24 atoms, 15 k-points) on 4 vCPUs (AMD EPYC), summing to 7.7 min.", "r²SCAN DFPT permittivity and Born charges with their ground state (6 atoms, 196 k-points, further k-points of its own for the field's response): 18 s on 16 vCPUs (AMD EPYC).", "phono3py and FourPhonon, phonon Boltzmann transport with three-phonon scattering and randomly sampled four-phonon processes, after a fit of force constants to given forces (6 atoms, 2,025 three-phonon q-points): 7.4 min on 16 vCPUs (AMD EPYC).", "Together these used 6.1 vCPU-hours."]}}